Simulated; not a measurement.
{"material": "amorphous C₆₄Si₃₆ at 2.043 g/cm³", "family": "covalent amorphous films", "design": {"base": "C", "second": "Si", "second_percent": 36, "third": null, "third_percent": 0, "fourth": null, "fourth_percent": 0, "packing": 75}, "nominal_atomic_percent": {"C": 64.0, "Si": 36.0}, "method": "One cell of this glass, which learned potentials quenched from the melt and DFT then relaxed. One cell's values scatter about the glass's. Springs hindered gas molecules from forming while it was hot, and where there is Si they also hinder any O from bonding to C or H. The density is an input. So fast a quench leaves far more dangling bonds than a real film has, and the composition may really crystallise or unmix. VASP then calculated the cells in r²SCAN+rVV10 at one k-point, without spin. A cell counts as relaxed if no force is over 0.15 eV/Å. A learned potential proposes how the ions follow a strain or a field, and directions in which it slides are pinned. That can leave one cell's modulus a fifth too high. The moduli are Voigt's averages, an upper bound. Neighbours are counted within 0.4 Å of the sum of their covalent radii but not across four-membered rings, and their means are over the atoms other than hydrogen. The mean bond length averages each kind of bond's median, and leaves out bonds to hydrogen. The formation energy is from the elements' crystals and molecules, whose runs had their own cutoff and k-meshes, with no correction. The electrons' responses are plain r²SCAN's. The spectrum is of independent electrons on a finer mesh, with the empty bands raised by HSE06's shift. The index is at 633 nm, from ε∞ in a finite field, with that spectrum's dispersion. A defect's absorption can pull a cell's index below √ε∞.", "check_against_measurements": {"summary": "Against measurements on deposited films, at their measured densities, this method's mean error, and its root-mean-square error in a change, were: Young's modulus 15% high and 31% (9 cases, and 4 with no value); index 31% high and 76% (10 cases, and 7 with no value); dielectric constant κ 4% low and 23% (13 cases, and 1 with no value). Over amorphous materials of all sorts, they were 1% high and 2% for 50 bond lengths, and 1% high and 13% for 53 coordination numbers. The index did no better than predicting no change. No formation energy or thermal conductivity was compared.", "properties": {"Young's modulus": {"bar": "missed, with an error in a change of 31%, against a bar of 22% and 143% for predicting no change", "least_change_taken_as_resolved": "37%"}, "dielectric constant κ": {"bar": "missed, with an error in a change of 23%, against a bar of 15% and 40% for predicting no change", "least_change_taken_as_resolved": "27%"}, "mean bond length": {"bar": "missed, with an error in a change of 2.7% among films, against a bar of 2% and 22% for predicting no change", "least_change_taken_as_resolved": "4%"}, "mean coordination number": {"bar": "missed, with an error in a change of 13% (15% among films), against a bar of 10% and 69% for predicting no change", "least_change_taken_as_resolved": "17%"}}, "failed": {"refractive index": "an error in a change of 76%, against a bar of 3.5% and 18% for predicting no change"}}, "atoms_in_the_cell": {"C": 64, "Si": 36}, "density_g_per_cm3": 2.043, "youngs_modulus_gpa": 123.731, "mean_coordination": 3.42, "mean_bond_length_angstrom": 1.815, "formation_energy_ev_per_atom": 0.54, "pressure_gpa": -0.884, "bulk_modulus_gpa": 79.492, "shear_modulus_gpa": 49.868, "hse06_gap_between_levels_at_gamma_ev": 0.389, "failures": ["It gave no response to a field. Its gap in r²SCAN is under 0.25 eV, which is too narrow for a finite field."], "structure_from_the_learned_potential": {"cubic_cell_side_angstrom": 11.31, "positions_angstrom": {"C": [[1.936, 11.131, 5.354], [8.947, 8.203, 10.735], [10.627, 6.541, 0.989], [10.895, 4.913, 10.28], [2.953, 5.803, 8.38], [4.907, 0.698, 5.332], [5.707, 5.92, 3.332], [5.895, 11.222, 5.847], [3.527, 0.235, 2.696], [3.226, 3.156, 4.964], [0.149, 5.758, 1.869], [5.75, 5.107, 9.389], [0.028, 5.86, 3.286], [10.621, 0.865, 2.35], [1.58, 10.371, 6.325], [5.336, 7.478, 0.496], [10.434, 5.662, 7.377], [8.349, 8.157, 3.432], [3.106, 4.253, 5.781], [2.063, 2.628, 4.196], [9.647, 0.707, 10.176], [4.727, 9.335, 9.616], [1.438, 3.826, 3.495], [10.385, 6.197, 10.925], [5.155, 3.808, 9.333], [9.417, 6.964, 10.256], [7.748, 8.982, 1.292], [9.63, 2.156, 9.584], [8.594, 6.394, 9.156], [8.898, 7.518, 7.177], [8.972, 8.338, 0.805], [1.044, 4.829, 1.343], [9.27, 7.721, 5.878], [4.471, 9.336, 4.343], [9.363, 6.401, 7.872], [10.434, 6.818, 3.856], [0.492, 10.125, 8.585], [9.589, 7.575, 3.0], [4.522, 8.844, 3.087], [0.446, 0.925, 3.049], [0.932, 0.875, 10.977], [4.545, 2.786, 9.633], [7.323, 8.371, 2.5], [10.205, 6.832, 5.262], [3.906, 1.762, 10.374], [5.376, 10.533, 0.612], [1.654, 3.848, 2.092], [1.896, 5.216, 7.745], [2.376, 2.746, 1.418], [1.876, 4.839, 6.31], [0.744, 5.137, 5.535], [10.904, 5.892, 6.074], [5.358, 5.691, 4.533], [5.977, 2.752, 3.322], [8.006, 9.059, 9.984], [4.824, 4.41, 0.88], [8.201, 4.148, 0.171], [6.581, 0.405, 9.445], [7.612, 3.912, 1.392], [0.753, 4.911, 4.098], [0.998, 10.063, 7.442], [7.135, 0.476, 6.321], [6.12, 0.087, 1.496], [9.789, 7.517, 1.588]], "Si": [[4.987, 11.198, 10.174], [1.349, 4.606, 10.878], [2.073, 2.221, 10.908], [5.752, 9.306, 5.752], [3.878, 9.953, 1.651], [4.903, 4.766, 6.041], [4.174, 2.761, 0.806], [10.668, 1.296, 0.485], [5.364, 8.429, 8.045], [7.763, 2.665, 2.753], [0.789, 1.34, 4.845], [3.747, 8.358, 10.953], [5.646, 7.564, 2.36], [6.339, 8.973, 11.166], [11.031, 2.272, 8.237], [0.161, 4.638, 8.473], [4.914, 5.779, 11.057], [0.061, 0.243, 9.563], [8.08, 11.003, 10.254], [2.81, 6.264, 10.174], [7.646, 8.009, 8.489], [5.955, 4.342, 2.219], [5.117, 1.324, 2.301], [7.83, 10.911, 1.377], [3.623, 10.999, 4.459], [2.18, 1.443, 2.643], [8.675, 0.106, 5.434], [8.929, 0.695, 3.096], [9.872, 3.403, 10.987], [7.127, 1.146, 7.948], [4.797, 6.082, 7.983], [8.442, 2.946, 8.443], [5.046, 2.555, 4.958], [7.623, 4.858, 9.727], [8.126, 8.904, 5.071], [10.195, 1.729, 6.134]]}}, "structure_relaxed_by_dft": {"cubic_cell_side_angstrom": 11.31, "positions_angstrom": {"C": [[1.986, 11.158, 5.319], [9.001, 8.24, 10.712], [10.661, 6.543, 0.978], [10.894, 4.895, 10.294], [2.934, 5.833, 8.373], [4.916, 0.695, 5.346], [5.708, 5.945, 3.317], [5.919, 11.184, 5.802], [3.552, 0.231, 2.688], [3.238, 3.144, 4.95], [0.186, 5.758, 1.861], [5.703, 5.164, 9.387], [0.043, 5.854, 3.278], [10.637, 0.889, 2.345], [1.525, 10.483, 6.328], [5.306, 7.47, 0.483], [10.421, 5.638, 7.38], [8.338, 8.109, 3.412], [3.103, 4.22, 5.799], [2.069, 2.623, 4.191], [9.636, 0.714, 10.214], [4.77, 9.346, 9.661], [1.472, 3.834, 3.489], [10.416, 6.209, 10.918], [5.143, 3.836, 9.315], [9.459, 6.992, 10.24], [7.75, 8.91, 1.244], [9.571, 2.173, 9.603], [8.6, 6.406, 9.173], [8.895, 7.504, 7.177], [9.016, 8.352, 0.787], [1.097, 4.843, 1.332], [9.272, 7.702, 5.874], [4.472, 9.301, 4.333], [9.353, 6.385, 7.87], [10.445, 6.808, 3.849], [0.566, 10.122, 8.647], [9.603, 7.567, 2.984], [4.472, 8.836, 3.058], [0.485, 0.892, 3.027], [0.922, 0.94, 10.971], [4.562, 2.795, 9.629], [7.334, 8.365, 2.463], [10.21, 6.809, 5.258], [3.918, 1.77, 10.376], [5.388, 10.529, 0.631], [1.711, 3.868, 2.095], [1.881, 5.192, 7.757], [2.439, 2.761, 1.415], [1.864, 4.799, 6.325], [0.733, 5.099, 5.537], [10.893, 5.864, 6.069], [5.37, 5.658, 4.514], [5.981, 2.731, 3.317], [8.011, 9.086, 9.969], [4.829, 4.413, 0.878], [8.175, 4.215, 0.189], [6.58, 0.47, 9.491], [7.63, 3.937, 1.429], [0.762, 4.903, 4.096], [1.048, 10.111, 7.476], [7.151, 0.41, 6.311], [6.158, 0.068, 1.526], [9.813, 7.507, 1.576]], "Si": [[4.98, 11.232, 10.206], [1.363, 4.621, 10.861], [2.088, 2.264, 10.905], [5.76, 9.262, 5.74], [3.849, 9.956, 1.62], [4.882, 4.777, 6.053], [4.222, 2.751, 0.771], [10.655, 1.352, 0.504], [5.358, 8.456, 8.048], [7.786, 2.616, 2.741], [0.852, 1.298, 4.831], [3.719, 8.397, 10.962], [5.625, 7.598, 2.34], [6.31, 8.973, 11.109], [10.906, 2.3, 8.22], [0.151, 4.629, 8.483], [4.857, 5.79, 11.047], [0.039, 0.259, 9.576], [8.077, 10.999, 10.255], [2.747, 6.336, 10.161], [7.652, 8.022, 8.482], [5.946, 4.331, 2.235], [5.139, 1.302, 2.304], [7.858, 10.913, 1.383], [3.645, 10.981, 4.456], [2.199, 1.435, 2.614], [8.709, 11.302, 5.423], [8.965, 0.683, 3.123], [9.855, 3.442, 11.003], [7.009, 1.152, 7.909], [4.783, 6.132, 7.969], [8.126, 2.899, 8.736], [5.064, 2.554, 4.969], [7.557, 4.951, 9.8], [8.1, 8.834, 5.056], [10.261, 1.589, 6.128]]}}, "run_times": ["melt and quenches on learned NEPs in LAMMPS, and an anneal on PET-MAD-S 1.6, 6 runs (100 atoms): 5,454 to 5,606 s each on 4 vCPUs (AMD EPYC).", "r²SCAN+rVV10 relaxation in VASP, 4 runs (100 atoms): 272 to 1,191 s each on 16 vCPUs (AMD EPYC, Intel Xeon).", "a step, with no result, 3 runs: 61 to 85 s each on 16 vCPUs (AMD EPYC, Intel Xeon).", "r²SCAN+rVV10 elastic constants in VASP, 4 runs (100 atoms): 1,021 to 1,401 s each on 16 vCPUs (AMD EPYC).", "HSE06 levels in VASP, 3 runs (100 atoms): 126 to 836 s each on 16 vCPUs (AMD EPYC, Intel Xeon).", "r²SCAN optical spectrum in VASP, 3 runs (100 atoms): 529 to 868 s each on 16 vCPUs (AMD EPYC)."]}